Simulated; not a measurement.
{"formula": "Pd9Pt2Ag", "space_group": "P4/mmm", "property": "relaxed structure and formation energy", "method": {"name": "r²SCAN", "program": "dft", "known_error": "On alloys and other crystals with few anions or none in our tests, it missed measured formation enthalpies by 0.05 eV per atom and volumes by 1.5% on average. Its competing phases and elements may have used any of our builds. Put on one zero, their energies agreed within 0.13 meV per atom in nine of ten, but about one magnetic run in fifty ended in another state."}, "notes": ["A learned potential took the relaxation's first steps, and DFT finished it. No distortion of lower symmetry was looked for, except any that an order of spins or orbitals brings, so the crystal may be unstable against one.", "The values with spin–orbit coupling rest on a further run, with no atom moved and the spins started along c. All the others leave it out.", "The hull is built from a list of measured and predicted phases of these elements, in the same method. Most of those were relaxed by a learned potential and then loosely by DFT, which in a few left the potential's cell as it was.", "In our tests the cohesive energies of 22 transition metals missed by 0.4 eV per atom on average, and a compound carries its elements' errors in proportion.", "The states at the Fermi level are averaged over about 0.1 eV.", "A label such as Pd1 counts that element's sites, in the structure's order.", "The formation energy is relative to fcc Pd (ferromagnetic in r²SCAN, unlike the real metal; the moments lower that metal by about 10 meV per Pd atom), fcc Pt and fcc Ag.", "Our list of phases has no other structure of this formula, so none was compared.", "The magnetic orders were compared without spin–orbit coupling, which is strong on Pt, and can change which is lowest."], "caution": "Some of these results are doubtful; see the notes after them.", "values": {"formation_energy_eV_per_atom": -0.018, "energy_above_hull_meV_per_atom": 15, "cohesive_energy_eV_per_atom": 4.28, "band_gap_eV": 0.0, "states_at_fermi_level_per_eV_per_atom": 1.37, "unenhanced_sommerfeld_coefficient_mJ_per_K2_per_mol_of_atoms": 3.22, "density_g_per_cm3": 13.29, "volume_Å3_per_atom": 15.16, "magnetic_order": "ferromagnetic", "kind_of_order_is_decided_in_this_method": false, "net_moment_μB_per_formula_unit": 3.59, "formation_energy_with_spin_orbit_eV_per_atom": -0.023, "band_gap_with_spin_orbit_eV": 0.0, "states_at_fermi_level_with_spin_orbit_per_eV_per_atom": 1.51, "dimensions_of_bonding": 3, "is_polar": false, "nearest_neighbours_Å": {"Pd–Pd": 2.76, "Pd–Pt": 2.76, "Pd–Ag": 2.77}, "neighbours": {"Pd1": "4 Ag at 2.77 Å and 8 Pd at 2.81 Å [cuboctahedron]", "Pd2": "4 Pt at 2.76 Å and 8 Pd (4 at 2.77 and 4 at 2.78 Å) [cuboctahedron]", "Pd3": "8 Pd (4 at 2.76 and 4 at 2.78 Å) and 4 Pt at 2.77 Å [cuboctahedron]", "Pd4": "8 Pd (2 at 2.76, 4 at 2.77 and 2 at 2.81 Å), 2 Pt at 2.78 Å and 2 Ag at 2.81 Å [cuboctahedron]", "Pt": "12 Pd (4 at 2.76, 4 at 2.77 and 4 at 2.78 Å) [cuboctahedron]", "Ag": "12 Pd (4 at 2.77 and 8 at 2.81 Å) [cuboctahedron]"}, "shortest_distances_of_other_pairs_Å": {"Pt–Pt": 3.89, "Ag–Ag": 3.92, "Pt–Ag": 3.98}, "lowest_mixture_of_other_formulas": [{"formula": "Pd6PtAg", "space_group": "Fm-3m", "share_of_atoms": 0.667, "formation_energy_eV_per_atom": -0.036, "structure_is_by_analogy": true}, {"formula": "Pd3Pt", "space_group": "Cmmm", "share_of_atoms": 0.333, "formation_energy_eV_per_atom": -0.026, "structure_is_by_analogy": true}], "energy_above_that_mixture_meV_per_atom": 15}, "structure": {"cell": {"a": 3.918, "c": 11.854}, "sites": [["Pd", "1a", 0, 0, 0], ["Pd", "2e", 0, 0.5, 0.5], ["Pd", "2g", 0, 0, 0.334], ["Pd", "4i", 0, 0.5, 0.1695], ["Pt", "2h", 0.5, 0.5, 0.3359], ["Ag", "1c", 0.5, 0.5, 0]], "relaxed_in": "r²SCAN", "before_relaxation": {"source": "a calculated one from the Alexandria database", "space_group": "P4/mmm", "cell": {"a": 3.96, "c": 11.919}, "sites": [["Pd", "1a", 0, 0, 0], ["Pd", "2e", 0, 0.5, 0.5], ["Pd", "2g", 0, 0, 0.334], ["Pd", "4i", 0, 0.5, 0.17], ["Pt", "2h", 0.5, 0.5, 0.3368], ["Ag", "1c", 0.5, 0.5, 0]]}}, "notes_on_the_results": {"notes": ["The magnetic order is undecided, since the lowest states are too close to rank with confidence. DFT often gives a metal weak moments that the real one lacks, so this one's may not be real.", "Spin–orbit coupling takes its largest spin moment from 0.46 to 0.22 μB."]}, "run_times": {"relaxation_and_ground_state": ["The learned potential PET-MAD, first guess at the structure, which DFT may not use (12 atoms): 13 s on 4 vCPUs (AMD EPYC).", "r²SCAN single point, 13 runs (12 atoms): from 15 s (256 k-points, light settings) to 47 s (256 k-points, spin-polarised, light settings) on 4 vCPUs (AMD EPYC), summing to 6.8 min.", "r²SCAN single point, 6 runs (spin-polarised): from 17 s (12 atoms, 486 k-points) to 3.0 min (24 atoms, 324 k-points) on 16 vCPUs (AMD EPYC), summing to 5.0 min.", "r²SCAN relaxation, 4 runs (12 atoms): from 13 s (196 k-points, spin-polarised, 4 steps) to 33 s (648 k-points, spin-polarised, 4 steps) on 16 vCPUs (AMD EPYC), summing to 87 s.", "r²SCAN single point with band energies (12 atoms, 648 k-points, bands at 126 k-points, spin-polarised): 32 s on 16 vCPUs (AMD EPYC).", "r²SCAN single point with density of states (12 atoms, 128 k-points, 1,024-point k-mesh for the density of states, spin-polarised): 22 s on 16 vCPUs (AMD EPYC).", "r²SCAN+SOC single point with density of states (12 atoms, 128 k-points, 1,024-point k-mesh for the density of states): 59 s on 16 vCPUs (AMD EPYC).", "Together these used 2.7 vCPU-hours."]}}